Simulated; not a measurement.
{"formula": "NH4CdCl3", "space_group": "Pnma", "property": "large polarons", "method": {"name": "r²SCAN+rVV10, by Fröhlich's model and Feynman's solution of it, from the band masses, the Born charges and the vibrations at Γ, with the response to a field in r²SCAN", "program": "dft", "known_error": "In our tests on six simple semiconductors and halides, the electrons' coupling lay within 20% of the value that follows from measurements in five (listed by Devreese, arXiv:cond-mat/0004497) and was half of it in CuCl (whose measured phonon we took from memory), and holes, edges of d or f bands and compounds of Pb, Bi or Po weren't tested."}, "notes": ["Masses are in electron masses, at the polar phonons' energy from each band edge, and α is the Fröhlich coupling. The model leaves out short-range forces, which can trap a carrier whatever its α.", "Here k is in the reciprocal vectors of the cell that is given.", "The remaining notes are on the crystal's structure and ground state.", "The gap in r²SCAN+rVV10 is typically 20 to 30% too narrow, by our tests."], "caution": "Some of these results are doubtful; see the notes after them.", "values": {"electron_frohlich_coupling": null, "electron_polaron_binding_meV": null, "electron_polaron_mass_m_e": null, "hole_frohlich_coupling": null, "hole_polaron_binding_meV": null, "hole_polaron_mass_m_e": null, "mean_longitudinal_polar_phonon_meV": null}, "structure": {"cell": {"a": 9.013, "b": 3.988, "c": 14.549}, "sites": [["N", "4c", 0.059, 0.25, 0.1762], ["H", "4c", 0.0282, 0.25, 0.1084], ["H", "4c", 0.4653, 0.25, 0.2841], ["H", "8d", 0.1227, 0.0445, 0.1923], ["Cd", "4c", 0.3347, 0.25, 0.9421], ["Cl", "4c", 0.2209, 0.25, 0.7826], ["Cl", "4c", 0.3309, 0.25, 0.5034], ["Cl", "4c", 0.4752, 0.25, 0.102]], "relaxed_in": "r²SCAN+rVV10", "starting_structure": "a calculated one from the Materials Project"}, "ground_state": {"method": "r²SCAN+rVV10", "program": "dft", "energy_above_hull_meV_per_atom": 0, "magnetic_order": "none"}, "notes_on_the_results": {"notes": ["A vibration at Γ is imaginary, at 169i cm⁻¹, so the crystal would distort. That vibration's kinetic energy is 100% H.", "ε∞ is 3.04. What follows is for the undistorted crystal, and leaves out any vibration that stays imaginary with the long wave's own field. By the others, 1/ε∞ − 1/ε₀, as a mean over directions, is 0.191. The longitudinal polar modes that screen most lie between 23 and 35 meV. Of all this, only ε∞ counts as a value.", "Electrons, at Γ: the conductivity mass is 0.41, and α uses ⟨√m⟩² = 0.41. Summed over the polar modes, α is 2.56, and with a mean phonon of 34 meV the length √(ħ/2mω) is 16.6 Å. The polaron is bound by 89.2 meV, and its mass is 0.69. None of these numbers for the electrons counts as a value, since the crystal would distort.", "Holes, at a point near k = (0, 0.17, 0.5): the conductivity mass is 0.98, and α uses ⟨√m⟩² = 3.1, over 2 bands. Summed over the polar modes, α is 6.93, and with a mean phonon of 34 meV the length √(ħ/2mω) is 6.0 Å. The polaron is bound by 271 meV, and its mass is 4.4. With the band's anisotropy, the coupling is taken to add to the polaron's mass as α = 5.26 would in a round band. The bands' mixing, which is left out, would make the polaron heavier. By direction and band, the masses run from about 0.94 to 23 or more, so one mass stands for them only roughly. The polaron's binding and mass are unsure, since so strongly coupled a carrier may well trap itself and hop, which a large polaron's model doesn't describe. None of these numbers for the holes counts as a value, since the crystal would distort, and since in some directions their band turns back short of the energy at which its mass is fitted, which can make the conductivity mass several times too light, and since in r²SCAN+rVV10 another valley at a point near k = (0, 0.29, 0), or a flat stretch of the band, lies within 0.05 eV of their edge, and the model leaves that out."]}, "run_times": {"this_property": ["r²SCAN+rVV10 finite-difference Γ-point phonons with their ground state (36 atoms, 20 k-points): 2.4 min on 16 vCPUs (AMD EPYC).", "r²SCAN DFPT permittivity and Born charges with their ground state (36 atoms, 20 k-points, further k-points of its own for the field's response): 25 s on 16 vCPUs (AMD EPYC).", "r²SCAN+rVV10 single point with band energies, 4 runs (36 atoms, 20 k-points): from 7 s (bands at 14 k-points) to 20 s (bands at 99 k-points) on 16 vCPUs (AMD EPYC), summing to 44 s.", "r²SCAN+rVV10 single point with band energies (36 atoms, 20 k-points, bands at 1 k-point): 32 s on 4 vCPUs (Intel Xeon).", "Together these used 59 vCPU-minutes."]}}